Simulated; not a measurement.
{"formula": "TlHoTe2", "space_group": "R-3m", "property": "electronic permittivity and Born charges", "method": {"name": "HSE06 perturbation theory, with the ions held, on the structure from r²SCAN+rVV10", "program": "our DFT code", "known_error": "In our tests of HSE06 on 19 crystals without moments, the electronic permittivity was typically 2% from the measured one, and at worst 35% too low, but no tested crystal had 4f in the core."}, "notes": ["The indices and the reflectance, at normal incidence, hold well below the gap and above the vibrations, and the polarisability is by Clausius and Mossotti's relation. A single permittivity is a mean over directions, and the single index and the reflectance follow from the mean electronic permittivity. The principal indices are listed lowest first, and the birefringence is their spread.", "Tensors have x along a and y in the plane of a and b, and a Born tensor is that of the atom at its site's listed position, with a row for each direction of the field.", "The structure's stability wasn't tested in HSE06.", "The values leave out spin–orbit coupling.", "The remaining notes are on the crystal's structure and ground state.", "Ho is calculated as trivalent, with its 4f electrons held in the core, so their moment and levels are left out. Its PAW file is pslibrary's, regenerated with an added f projector that was set by agreement with VASP.", "Without spin–orbit coupling, a narrow gap in r²SCAN+rVV10 of a compound of Sb, Te, Hg or Tl can be too wide as well as too narrow.", "With spin–orbit coupling a gap in r²SCAN+rVV10 is usually too narrow, so it needn't be nearer the real one than the gap without.", "The ground state's values with spin–orbit coupling are our DFT code's without it, plus the changes that VASP finds in r²SCAN, since our DFT code can't add it with our PAW files that hold 4f electrons in the core."], "caution": "Some of these results are doubtful; see the notes after them.", "values": {"electronic_permittivity": 8.7, "refractive_index": 2.95, "principal_refractive_indices": [2.913, 2.913, 3.022], "birefringence": 0.109, "reflectance_below_the_gap": 0.244, "electronic_polarisability_Å3_per_formula_unit": 23.1, "electronic_permittivity_tensor": [[8.48, 0, 0], [0, 8.48, 0], [0, 0, 9.13]], "born_charges_e": [{"site": "Tl", "mean": 2.24, "tensor": [[1.75, 0, 0], [0, 1.75, 0], [0, 0, 3.21]]}, {"site": "Ho", "mean": 3.7, "tensor": [[4.21, 0, 0], [0, 4.21, 0], [0, 0, 2.66]]}, {"site": "Te", "mean": -2.97, "tensor": [[-2.98, 0, 0], [0, -2.98, 0], [0, 0, -2.94]]}]}, "structure": {"cell": {"a": 4.384, "c": 24.277}, "sites": [["Tl", "3a", 0, 0, 0], ["Ho", "3b", 0, 0, 0.5], ["Te", "6c", 0, 0, 0.238]], "relaxed_in": "r²SCAN+rVV10", "starting_structure": "a calculated one from the Materials Project"}, "ground_state": {"method": "r²SCAN+rVV10", "program": "our DFT code", "energy_above_hull_meV_per_atom": 0, "magnetic_order_without_4f_moments": "none"}, "notes_on_the_results": {"notes": ["The field's first k-mesh was too coarse, so HSE06's response is from a finer one.", "Where the gap without exact exchange is narrow or closed, as it is here, HSE06's electronic permittivity can be far off.", "The remaining notes are on the crystal's structure and ground state.", "The ground state's band edges weren't searched for again with spin–orbit coupling, so its gap with that may be too wide."]}, "run_times": {"this_property": ["Our DFT code, HSE06 single point (4 atoms, 32 k-points): 20 s on 16 vCPUs (Intel Xeon).", "Our DFT code, HSE06 DFPT permittivity and Born charges with their ground state (4 atoms, 32 k-points): 4.8 min on 16 vCPUs (Intel Xeon).", "Our DFT code, HSE06 DFPT permittivity and Born charges with their ground state (4 atoms, 196 k-points, 256-point k-mesh for the field's response in a reduced basis, 2,160-point k-mesh for the sum of the electric susceptibility, 3×3×3 k-mesh for the exact exchange in that response): 9.1 min on 32 vCPUs (AMD EPYC).", "Our DFT code, r²SCAN DFPT permittivity and Born charges with their ground state, 2 runs (4 atoms): 68 s (32 k-points) and 3.8 min (108 k-points, 864-point k-mesh for the field's response in a reduced basis, 1,176-point k-mesh for the sum of the electric susceptibility) on 4 vCPUs.", "Together these used 6.6 vCPU-hours."]}}